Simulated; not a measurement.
{"material": "amorphous Sb₃₂Si₁₃Te₅₅", "nominal_atomic_percent": {"Sb": 32.0, "Si": 13.0, "Te": 55.0}, "how_its_cells_were_made": "A learned potential (a NEP) cooled 6 melts of about 100 atoms (starting temperature 1200 K) at 0.7 K/ps, under 0.3 GPa, and another, PET-MAD, annealed them. VASP, in r²SCAN+rVV10 without spin, then relaxed each glass's atoms and volume at 0 K. The melts were cooled under a load, which was chosen to bring six trial glasses near their measured densities. So fast a quench leaves more disorder than a real glass has, and the composition may really crystallise or unmix.", "cells": 6, "density": {"method": "The volume that VASP's r²SCAN+rVV10 gave after the learned potential's quench.", "known_error": "It was about 4% under the measured density in 32 chalcogenide glasses and films.", "g_per_cm3": 5.29}, "thermal_conductivity": {"method": "Calculated by the harmonic theory of Allen and Feldman, in r²SCAN+rVV10 without spin, by our plane-wave PAW DFT code. That relaxed each cell's atoms again at its volume, to 0.003 eV/Å, and found its force constants by perturbation theory, at 300 eV and Γ. They were interpolated to 4×4×4 wavevectors, with the long-ranged forces of the Born charges. A mode's diffusivity sums its couplings to the others by the heat flux, and we gave that sum's delta function a Gaussian's standard deviation of 0.29 to 0.3 meV, which is four spacings of the lower half of the modes. The modes have Bose–Einstein statistics, and the structure is frozen at every temperature. Anharmonicity, the long free paths of sound waves, any electrons' heat and a film's interfaces are left out.", "known_error": "It usually reads low, and it failed its check on changes. For about 35 chalcogenide glasses and films at room temperature, it gave a median of about 0.75 of the measured value, and 0.6 to 1.15 for eight in ten. Most bulk selenides read about 0.7, as did Ge₂Sb₂Te₅, the best-measured film, while one laboratory's films and two Te-rich glasses mostly read high. It followed the changes among bulk Ge–Ga–Se glasses, but among like tellurides it did worse than assuming none. Other temperatures are unchecked, and many such glasses soften or crystallise below 600 K.", "numerical_tests": "In tests on about ten chalcogenide cells, another k-point moved the value at 300 K by up to 4%, and the recommended 500 eV by about 1% at most. Leaving out the Born charges' forces lowered it by 2 to 6%. VASP's force constants, with our own sum, gave 7% more in one cell. Twice the atoms moved GeSe₂'s by −1 ± 3%.", "cautions": ["Some of these results are doubtful; see the notes after them."], "at_300_k_w_per_m_k": 0.132, "its_standard_error_over_the_cells": 0.004, "by_cell_at_300_k_w_per_m_k": {"1": 0.139, "2": 0.117, "3": 0.13, "4": 0.127, "5": 0.136, "6": 0.141}, "thermal_diffusivity_at_300_k_mm2_per_s": 0.118, "by_temperature_w_per_m_k": {"100 K": 0.124, "150 K": 0.128, "200 K": 0.13, "250 K": 0.131, "300 K": 0.132, "400 K": 0.132, "500 K": 0.133, "600 K": 0.133}, "notes_on_the_results": {"cautions": ["In cell 6, some interpolated modes away from Γ are imaginary, and are left out."]}}, "minimum_thermal_conductivity": {"method": "Cahill and Pohl's formula, for comparison, with the speeds of sound from Voigt's averages of VASP's r²SCAN+rVV10 elastic constants. For those a learned potential proposed how the ions follow a strain.", "known_error": "It reads high. For about 35 chalcogenides, the value at 300 K was a median 1.3 times the measured one, and 1.1 to 2.1 for eight in ten. Such cells' Young's moduli average about 14% under the measured ones, so the speeds are probably a little low.", "longitudinal_and_transverse_speeds_km_per_s": [2.17, 1.17], "at_300_k_w_per_m_k": 0.23, "at_high_temperature_w_per_m_k": 0.23}, "thermodynamics": {"method": "Our harmonic sums over the same r²SCAN+rVV10 modes of our DFT code, at constant volume.", "known_error": "They weren't checked against measurements. They leave out anharmonicity, expansion, the glass transition and the configurational entropy.", "heat_capacity_j_per_g_k": {"100 K": 0.17, "150 K": 0.192, "200 K": 0.202, "250 K": 0.208, "300 K": 0.212, "400 K": 0.216, "500 K": 0.218, "600 K": 0.219}, "vibrational_entropy_at_300_k_j_per_k_and_mole_of_atoms": 46.6, "zero_point_energy_mev_per_atom": 22.5}, "vibrations": {"method": "Our sums over the same harmonic r²SCAN+rVV10 modes and Allen–Feldman diffusivities of our DFT code, with the cells pooled. A participation ratio is 1 where all atoms share a mode's energy equally.", "known_error": "They weren't checked against measurements. In four cells of various glasses, VASP's wavenumbers agreed within about 5 cm⁻¹ (root mean square). So small a cell describes the lowest band poorly, and overstates a localised mode's participation ratio.", "columns": ["per cent of the modes", "their mean diffusivity in mm²/s", "per cent of the conductivity at 300 K", "their mean participation ratio at Γ", "per cent of the infrared intensity at Γ, by the Born charges of every cell"], "by_wavenumber_per_cm": {"0 to 50": [22.9, 0.276, 56.2, 0.44, 7.4], "50 to 100": [32.4, 0.119, 33.9, 0.39, 20.5], "100 to 150": [18.8, 0.043, 6.9, 0.18, 29.4], "150 to 200": [12.9, 0.022, 2.4, 0.13, 8.5], "200 to 250": [0.8, 0.0, 0.0, 0.04, 1.0], "250 to 300": [0.9, 0.003, 0.0, 0.02, 3.4], "300 to 350": [5.8, 0.008, 0.3, 0.03, 17.2], "350 to 400": [4.4, 0.009, 0.3, 0.03, 12.2], "400 to 450": [0.6, 0.0, 0.0, 0.02, 0.3], "450 to 500": [0.5, 0.0, 0.0, 0.02, 0.2]}}, "dielectric_response": {"method": "Perturbation theory in r²SCAN+rVV10 by our DFT code, on one shifted k-point, with the ions' part from the harmonic modes at Γ. One soft mode can dominate that part in a cell, so these are medians over every cell.", "known_error": "These weren't checked against measurements, and defect levels in a quenched cell's gap can inflate them. In 99 chalcogenide cells the electronic constant was a median 6% above that of a method in VASP, and the static one 9%. In every cell, the program warned that the k-points may be too few for this response.", "electronic_dielectric_constant": 15.3, "static_dielectric_constant": 31.5, "mean_born_charges_e": {"Sb": 2.24, "Si": 1.71, "Te": -1.73}}, "run_times": ["r²SCAN+rVV10 relaxation, perturbation theory with a field and Allen–Feldman sums in our DFT code, 6 runs (100 atoms): 2,788 to 2,949 s each on 16 vCPUs (AMD EPYC)."]}